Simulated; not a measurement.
{"fragment": "Al(CH3)I", "formula": "AlCH3I", "face": "Mo(111)", "about": "Part of a network of reactions for the thermal atomic layer deposition of Mo on itself. The slab was cut from the crystal at rev-vdW-DF2's lattice (a = 3.149 Å), and is 9.7 Å thick, with its lowest 50% of atoms held. In rev-vdW-DF2 its surface energy is 8% above that of the lowest face that was tried, (110). In rev-vdW-DF2's tests of this slab with Cl, CO and an adatom, a finer k-mesh than the energies' moved an energy of adsorption by up to 0.03 eV (1.5%), a wider cell (where the site was the same) by 0.010 eV (0.6%), and more held layers by 0.06 eV (3.7%), where the percentages are of those energies' mean size.", "method": "Plane-wave PAW DFT. rev-vdW-DF2 made the structures and vibrations, from starts that learned potentials proposed, and r²SCAN+rVV10, optB88-vdW and RPBE are single points on those structures. optB88-vdW is close kin to rev-vdW-DF2, so their agreement shows little, and RPBE has no dispersion, so it binds large fragments too weakly. A star marks what is adsorbed. Each fragment is alone in its cell on a clean face, where a film that grows is crowded and rough. Energies are electronic, with no zero-point energy unless they say so. The slab is Mo84, with its lowest 42 atoms held, in a cell of 1.20 nm² by 27.5 Å, with a dipole correction. Its k-mesh is 2×2 shifted for structures and 3×3 shifted for energies, which are extrapolated from a Gaussian smearing of 0.2 eV. Each energy had a search for lower electronic states. rev-vdW-DF2's also tested for a magnet, and the other methods have spin only where it found one. Free molecules and solids were relaxed in rev-vdW-DF2 too, in cells and meshes of their own, and each method has one cutoff for them and the slab. Atoms count as bonded within 1.22 times the sum of their covalent radii plus 0.1 Å, and hollows of different stacking aren't told apart. Wavenumbers are with the slab held still, so by the reduced mass the stretch of a bond to one of its atoms is too low, by up to about half where that atom is much the lighter.", "search": "The learned potential PET-MAD relaxed 112 starts, which were made by docking it at random sites. It then tried 64 changes to the lowest. Another learned potential relaxed 144 more starts. DFT relaxed 5 of the proposed structures.", "known_errors": ["Against 9 binding energies of H, O and small molecules on Ru, Rh and Ir, derived from measurements, the mean absolute error was 0.33 eV (29% of the mean size) in rev-vdW-DF2, 0.49 (43%) in r²SCAN+rVV10, 0.33 (29%) in optB88-vdW and 0.29 (25%) in RPBE. In rev-vdW-DF2, all of them were too strong. RPBE's error is mostly that of NH₃ and two alkanes, which it binds too weakly or not at all. In rev-vdW-DF2, 7 differences between them of over 0.2 eV (0.61 on average) were 25% off, and 100% had the right sign. So rev-vdW-DF2 missed our pass mark (0.2 eV and 25%, with differences under 50% off and 85% right in sign). Trends between faces are barely tested. No measured case had a halogen, a precursor or a large ligand, or was on Mo or a compound.", "In all 26 whole reactions that were checked against tabulated enthalpies (of metal halides, carbonyls and RuO₄), all four methods put the way from the gaseous precursor to the film too far uphill, by a mean 1.6 to 1.9 eV a molecule (47% to 57% of the mean size). Their spread doesn't show this error, and how it's shared among the steps is unknown.", "A random 75 early fragments were searched again, about three times as hard and from another seed. In rev-vdW-DF2 that found a state over 0.1 eV lower (3% of a mean formation energy) in 6 of them, by at most 0.8 eV. The larger ones among them had had about 50 to 65 starts on PET-MAD, where later ones have 112."], "first_starts_that_became_something_else_on_PET-MAD": {"Al(CH3)* + I*": 89, "AlI* + CH3*": 1, "Al* + CH3* + I*": 1}, "formation_energy_eV": {"reaction": "Al(solid) + CH4(g) + HI(g) → Al(CH3)I* + H2(g)", "rev-vdW-DF2": -3.24, "r²SCAN+rVV10": -3.58, "optB88-vdW": -3.29, "RPBE": -2.37, "range": "1.21 eV, 39% of their mean size (0.34 eV without RPBE)", "signs": "agree"}, "in_rev-vdW-DF2": {"bonded": "Al to 7 Mo; C to 1 Mo; I to 1 Mo", "bonds_to_the_slab_Å": {"Al1–Mo(s)": [2.65, 2.68, 2.78, 2.9, 3.01, 3.11, 3.15], "C2–Mo(s)": [2.29], "I6–Mo(s)": [2.79]}, "own_bonds_Å": {"Al1–C2": 2.19, "C2–H3": 1.12, "C2–H4": 1.1, "C2–H5": 1.1, "Al1–I6": 2.84}, "bader_charge_e": -0.1, "bader_charges_e": {"Al1": 1.11, "C2": -0.7, "H3": 0.01, "H4": 0.03, "H5": 0.03, "I6": -0.57}, "work_function_eV": {"clean": 4.27, "with_it": 4.24}, "d_band_centre_of_the_bonded_atoms_when_clean_eV": -0.17, "largest_move_of_a_slab_atom_Å": 0.14, "wavenumbers_cm-1": "22 45 108 119 175 186 215 268 287 411 517 605 1165 1344 1373 2794 2929 2969", "structure_Å": "Al1 0.00 0.00 1.07; C2 -1.12 -1.42 2.29; H3 -1.05 -2.53 2.22; H4 -0.39 -1.18 3.08; H5 -2.11 -1.13 2.68; I6 -0.60 2.14 2.84; Mo(s) -0.01 0.12 -1.58; Mo(s) -2.49 0.60 -0.70; Mo(s) 0.84 -2.30 -0.69; Mo(s) 1.66 2.03 -0.68; Mo(s) -0.89 2.59 0.11; Mo(s) 2.54 -0.38 0.00; Mo(s) -1.71 -1.83 0.12"}, "doubts": ["Some of these results are doubtful; see the notes after them."], "notes_on_the_results": {"doubts": ["In DFT 3 of its 5 starts didn't stay whole, and the lowest of those became Al(CH3)* + I*, so this minimum may be a high and short-lived one, whose energy is no guide to how strongly the face binds it."]}, "run_times": ["a search for a fragment's poses with the learned potential PET-MAD (90 atoms): 687 s on 16 vCPUs (Intel Xeon).", "relaxations with a learned potential, and not DFT (90 atoms): 24 s on one shared H100.", "rev-vdW-DF2 relaxation of a slab, 6 runs (84 to 90 atoms): 71 to 924 s each on 16 vCPUs (AMD EPYC, Intel Xeon).", "rev-vdW-DF2 single point on a slab, with a search for lower electronic states, 2 runs (84 atoms): 73 to 595 s each on 16 vCPUs (AMD EPYC, Intel Xeon).", "r²SCAN+rVV10 single point on a slab, with a search for lower electronic states, 2 runs (84 to 90 atoms): 220 to 501 s each on 16 vCPUs (AMD EPYC, Intel Xeon).", "optB88-vdW single point on a slab, with a search for lower electronic states, 2 runs (84 to 90 atoms): 70 to 375 s each on 16 vCPUs (AMD EPYC, Intel Xeon).", "RPBE single point on a slab, with a search for lower electronic states, 2 runs (84 to 90 atoms): 80 to 126 s each on 16 vCPUs (AMD EPYC).", "a run of the DFT code that needed more memory (90 atoms): 588 s on 16 vCPUs (AMD EPYC).", "rev-vdW-DF2 single point on a slab, with a search for lower electronic states (90 atoms): 457 s on 32 vCPUs (Intel Xeon).", "rev-vdW-DF2 force constants of an adsorbate by finite differences in the DFT code (90 atoms): 1,532 s on 16 vCPUs (Intel Xeon)."]}